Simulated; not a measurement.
{"formula": "Rb2CuBr3", "space_group": "Pnma", "property": "relaxed structure and formation energy", "method": {"name": "r²SCAN+rVV10", "program": "dft", "known_error": "On compounds with a large volume per atom in our tests, it missed measured formation enthalpies by 0.06 eV per atom and volumes by 1.7% on average. Its competing phases and elements may have used any of our builds. Put on one zero, their energies agreed within 0.13 meV per atom in nine of ten, but about one magnetic run in fifty ended in another state."}, "notes": ["A learned potential took the relaxation's first steps, and DFT finished it. No distortion of lower symmetry was looked for, except any that an order of spins or orbitals brings, so the crystal may be unstable against one.", "The hull is built from a list of measured and predicted phases of these elements, in the same method. Most of those were relaxed by a learned potential and then loosely by DFT, which in a few left the potential's cell as it was.", "In our tests the cohesive energies of 22 transition metals missed by 0.4 eV per atom on average, and a compound carries its elements' errors in proportion.", "A label such as Rb1 counts that element's sites, in the structure's order.", "The formation energy is relative to bcc Rb, fcc Cu and solid Br₂.", "Our list of phases has no other structure of this formula, so none was compared.", "r²SCAN binds monovalent Cu in halides too weakly against divalent Cu and the metal, by 0.3 to 0.5 eV for each Cu atom in our tests against measurement. So it makes the real CuCl, CuBr and CuI unstable, and halides with less Cu too stable.", "r²SCAN+rVV10 puts Cu's and Ag's filled d levels too high, so such a compound's gap is typically 1 to 2 eV too narrow, and can close."], "values": {"formation_energy_eV_per_atom": -1.446, "energy_above_hull_meV_per_atom": 0, "cohesive_energy_eV_per_atom": 3.15, "band_gap_eV": 2.32, "gap_is_direct": true, "least_direct_gap_eV": 2.32, "density_g_per_cm3": 4.14, "volume_Å3_per_atom": 31.73, "magnetic_order": "none", "dimensions_of_bonding": 3, "is_polar": false, "nearest_neighbours_Å": {"Cu–Br": 2.45, "Rb–Br": 3.38}, "neighbours": {"Rb1": "7 Br at 3.38 to 3.43 Å", "Rb2": "7 Br at 3.41 to 3.48 Å", "Cu": "4 Br (2 at 2.45 and 2 at 2.52 Å) [CuBr₄ tetrahedron, angles 106 to 119°]", "Br1": "1 Cu at 2.45 Å and 5 Rb (2 at 3.38, 2 at 3.42 and 1 at 3.43 Å)", "Br2": "2 Cu at 2.52 Å (119° apart) and 4 Rb (1 at 3.42, 1 at 3.43 and 2 at 3.48 Å)", "Br3": "1 Cu at 2.45 Å and 5 Rb (2 at 3.40, 2 at 3.41 and 1 at 3.44 Å)"}, "shortest_distances_of_other_pairs_Å": {"Rb–Cu": 3.73}, "lowest_mixture_of_other_formulas": [{"formula": "RbBr", "space_group": "Pm-3m", "share_of_atoms": 0.667, "formation_energy_eV_per_atom": -1.985, "structure_is_from": "the Materials Project"}, {"formula": "Cu3Br4", "space_group": "P-43m", "share_of_atoms": 0.292, "formation_energy_eV_per_atom": -0.405, "structure_is_from": "OQMD"}, {"formula": "Cu", "share_of_atoms": 0.042}], "energy_above_that_mixture_meV_per_atom": -4}, "structure": {"cell": {"a": 12.979, "b": 4.334, "c": 13.535}, "sites": [["Rb", "4c", 0.0147, 0.25, 0.1749], ["Rb", "4c", 0.1745, 0.25, 0.5249], ["Cu", "4c", 0.2563, 0.25, 0.8103], ["Br", "4c", 0.1368, 0.25, 0.9502], ["Br", "4c", 0.2748, 0.25, 0.2203], ["Br", "4c", 0.4373, 0.25, 0.8625]], "relaxed_in": "r²SCAN+rVV10", "before_relaxation": {"source": "a calculated one from the Materials Project", "space_group": "Pnma", "cell": {"a": 13.154, "b": 4.412, "c": 13.648}, "sites": [["Rb", "4c", 0.0132, 0.25, 0.1751], ["Rb", "4c", 0.1744, 0.25, 0.5242], ["Cu", "4c", 0.2566, 0.25, 0.8094], ["Br", "4c", 0.1381, 0.25, 0.9485], ["Br", "4c", 0.2735, 0.25, 0.2207], ["Br", "4c", 0.4352, 0.25, 0.8616]]}}, "notes_on_the_results": {"notes": ["Through its 4 Br, Cu shares corners with 2 Cu (Cu–Br–Cu 119°). That count leaves out Rb.", "The RbBr in the mixture lies 3 meV per atom below its usual form, which is in space group Fm-3m (COD 9009737).", "The relaxed crystal is itself among the listed phases, one from the Materials Project, and the Materials Project or the COD lists a sample in its space group.", "No moments survive from a start with parallel spins.", "The band gap is direct, at Γ."]}, "run_times": {"relaxation_and_ground_state": ["r²SCAN+rVV10 single point (24 atoms, 12 k-points, spin-polarised): 32 s on 4 vCPUs (AMD EPYC).", "r²SCAN+rVV10 single point (24 atoms, 48 k-points): 18 s on 16 vCPUs (AMD EPYC).", "r²SCAN+rVV10 relaxation (24 atoms, 12 k-points, 5 steps): 15 s on 16 vCPUs (AMD EPYC).", "r²SCAN+rVV10 single point with band energies (24 atoms, 12 k-points, bands at 45 k-points): 31 s on 16 vCPUs (AMD EPYC).", "r²SCAN+rVV10 single point with band energies (24 atoms, 12 k-points, bands at 4 k-points): 20 s on 4 vCPUs (AMD EPYC).", "Together these used 21 vCPU-minutes."]}}